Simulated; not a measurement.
{"formula": "Li4NiSbO6", "space_group": "C2", "property": "magnetic ordering temperature, exchange couplings and magnons", "method": {"name": "r²SCAN+U (U = 2.4 eV on Ni) fit to collinear orders' energies, with a classical Monte Carlo", "program": "The DFT code and UppASD 6.0.2", "known_error": "On oxides and fluorides with a U it was mostly too low, and came within a quarter of the measured ordering temperature for 7 of 9 in our first test but only 1 of 11 in a second, where it gave 0.1 to 2 times the measured one, and it was far too high for a ferromagnetic iodide."}, "notes": ["These values belong to the calculated collinear order, which may well not be the real one, and another order would have others.", "The couplings are from the energies of collinear orders, with the relaxed crystal held. 10 runs were made, in cells of up to 24 atoms. The k-meshes have 90 to 108 points.", "They are fitted to E = −Σ J e·e over pairs of unit vectors, so a positive J favours parallel spins. There are 5 couplings, out to 6.6 Å, which take in those of longer bonds. They have as many terms as there are energies, so nothing tests the fit.", "The model leaves out anisotropy, which can hold a collinear order against a small gain.", "The Curie–Weiss temperature is much rougher than an ordering temperature, and can have the wrong sign where couplings compete.", "A coupling's neighbours are the number of such pairs that an atom of its first site has, on average.", "With the same couplings, quantum spins S would have mean-field and Curie–Weiss temperatures (S + 1)/S times as large as these classical ones.", "With a U the couplings and magnons may still be too strong. Classical spins order too low, which can hide that in the temperature.", "The values leave out spin–orbit coupling.", "The remaining notes are on the crystal's structure and ground state.", "In our tests on oxides, the gap in r²SCAN with a U missed measured ones by 0.5 eV on average, and was about as often too wide as too narrow.", "r²SCAN+U can choose the wrong magnetic order, or give one to a crystal that really has none."], "caution": "Some of these results are doubtful; see the notes after them.", "structure": {"cell": {"a": 5.033, "b": 8.891, "c": 5.063, "beta": 108.26}, "sites": [["Li", "2a", 0, 0, 0], ["Li", "2a", 0, 0.3152, 0], ["Li", "2a", 0, 0.6748, 0], ["Li", "2b", 0, 0.1618, 0.5], ["Ni", "2b", 0, 0.8306, 0.5], ["Sb", "2b", 0, 0.4989, 0.5], ["O", "4c", 0.2287, 0.6592, 0.7359], ["O", "4c", 0.2399, 0.8379, 0.2799], ["O", "4c", 0.2429, 0.4843, 0.2634]], "relaxed_in": "r²SCAN+U (U = 2.4 eV on Ni)", "starting_structure": "a calculated one from the Open Quantum Materials Database"}, "values": {"neel_temperature_K": null, "mean_field_temperature_K": null, "curie_weiss_temperature_K": 0.48, "model_keeps_the_order": false, "magnon_bandwidth_meV": null, "mean_spins_with_what_they_induce_μB": {"Ni": 1.0}, "chief_couplings": [{"pair": "Ni–Ni", "distance_Å": 5.03, "neighbours": 2, "spins": "opposed", "J_meV": -0.31}, {"pair": "Ni–Ni", "distance_Å": 5.06, "neighbours": 2, "spins": "parallel", "J_meV": -0.09}, {"pair": "Ni–Ni", "distance_Å": 5.11, "neighbours": 4, "spins": "half opposed", "J_meV": 0.17}, {"pair": "Ni–Ni", "distance_Å": 5.92, "neighbours": 2, "spins": "opposed", "J_meV": -0.29}, {"pair": "Ni–Ni", "distance_Å": 6.61, "neighbours": 4, "spins": "half opposed", "J_meV": 0.21}]}, "ground_state": {"method": "r²SCAN+U", "program": "dft", "energy_above_hull_meV_per_atom": 2, "magnetic_order": "antiferromagnetic", "kind_of_order_is_decided_in_this_method": false}, "notes_on_the_results": {"notes": ["All of one atom's couplings add up to: Ni +1.02 meV. In such a sum each counts as positive where it favours this order. In the model, parallel spins lie 0.45 meV per spin above this order, with the structure held.", "Cooled in UppASD, the model ends in a spiral or canted state, 0.26 meV per spin below this order. That gain is 33.7% of the cooled state's energy. In that state the Ni–Ni pairs at 5.11 Å that are opposed in this order have a mean cosine of 0.00, and the Ni–Ni pairs at 6.61 Å that are opposed in this order have a mean cosine of +0.91.", "In a classical Monte Carlo (UppASD) the cooled state orders at 3.9 K, against 5.9 K in mean field. Since that state isn't the collinear order that was calculated, neither of its temperatures is given as a value.", "The remaining notes are on the crystal's structure and ground state.", "The magnetic order is undecided, since the lowest states are too close to rank with confidence.", "The gap depends on the order: in r²SCAN+U and on the same k-points, another state, with a net moment of 1.0 μB per formula unit, has a gap that is 0.27 eV narrower."]}, "run_times": {"this_property": ["r²SCAN+U single point, 10 runs (24 atoms, spin-polarised): from 10 s to 46 s (both of those: 96 k-points) on 16 vCPUs, summing to 4.2 min.", "UppASD, classical Heisenberg Monte Carlo temperature scan with the model's ground state (2 spins and 14 couplings per cell, supercells of some thousands of spins): 14 s on 16 vCPUs (AMD EPYC).", "Together these used 71 vCPU-minutes."]}}